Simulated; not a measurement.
{"formula": "GaMo4S8", "space_group": "F-43m", "property": "relaxed structure and ground state", "method": {"name": "revPBE", "program": "dft", "in_general": "The crystal is relaxed with density functional theory in a plane-wave PAW code, using revPBE, a GGA functional, with spin. DFT starts from a learned potential's guess (PET-MAD or PET-OMat) where that lies near the starting structure, and from the starting structure too where the guess goes far. A few collinear magnetic orders are tried wherever a moment survives, and the relaxation keeps the starting symmetry unless such an order lowers it. All this is at 0 K, for perfectly ordered crystals, without zero-point energy, spin–orbit coupling, a Hubbard U or long-range dispersion forces.", "caveats": ["The ground state's runs didn't search the filling of the open d or f shell, so a state of lower energy, perhaps with a gap, may have been missed."]}, "caution": "Some of these results are doubtful; see the notes after them.", "structure": {"cell": {"a": 9.885}, "sites": [["Ga", "4a", 0, 0, 0], ["Mo", "16e", 0.3982, 0.3982, 0.3982], ["S", "16e", 0.136, 0.136, 0.136], ["S", "16e", 0.6324, 0.6324, 0.6324]], "relaxed_in": "revPBE", "starting_structure": "a measured one from the Crystallography Open Database", "before_relaxation": {"space_group": "F-43m", "cell": {"a": 9.74}, "sites": [["Ga", "4a", 0, 0, 0], ["Mo", "16e", 0.3974, 0.3974, 0.3974], ["S", "16e", 0.135, 0.135, 0.135], ["S", "16e", 0.6343, 0.6343, 0.6343]]}}, "values": {"volume_Å3_per_atom": 18.57, "density_g_per_cm3": 4.88, "formation_energy_eV_per_atom": -0.707, "band_gap_eV": 0.0, "magnetic_order": "ferromagnetic", "net_spin_moment_μB_per_formula_unit": 1.0, "largest_atomic_spin_moment_μB": 0.16}, "measured": ["Measured at an unlisted temperature: a = 9.740 Å (Journal of Solid State Chemistry, 1984; COD 1008242). The relaxed volume is 4.5% larger. In the measured cell, the relaxed fractional coordinates put every atom within 0.04 Å of its measured place."], "notes_on_the_results": {"notes": ["Relaxed GaMo₄S₈: space group F-43m, 13 atoms in the primitive cell, 18.57 Å³ per atom, 4.88 g/cm³", "Neighbours: Ga has 4 S at 2.33 Å [GaS₄ tetrahedron]. Mo has 6 S (3 at 2.35 and 3 at 2.64 Å) and 3 Mo at 2.85 Å [MoS₆ octahedron, uneven bonds, angles 74 to 104°]. S1 has 1 Ga at 2.33 Å and 3 Mo at 2.64 Å. S2 has 3 Mo at 2.35 Å.", "Formation energy: −0.707 eV per atom, from α-Ga (space group Cmce), bcc Mo (space group Im-3m) and orthorhombic S₈ (space group Fddd).", "Magnetism: undecided, since a rougher run with opposed spins, which are slight within the atomic spheres, ended near or below parallel spins and wasn't followed up. The results here are for the lowest of the other states, which is ferromagnetic, with a net moment of 1.00 μB per formula unit (μ₀M = 0.048 T). The moments within atomic spheres, whose radii are about 0.4 of each atom's shortest bond and so grow with it, are Mo 0.16 μB.", "No state is clearly lower than this one, of those found from 20 collinear starts. With the full k-points, and relaxed only where that promised a gain, the best other state, which has no moments, lies 8.2 meV per Mo higher. One rougher run, whose opposed spins are slight within the atomic spheres, ended 2.5 meV per Mo above parallel spins, and isn't counted among the other states. So their lead may be smaller, and none is counted.", "The starting symmetry leaves electrons in a partly filled degenerate level, so strains that split it were tried too, and led to this state.", "That distortion strains the crystal by up to 0.2% and shifts atoms by up to 0.02 Å, which is averaged out in the structure above.", "Band gap (revPBE): none, so it is a metal. Its Fermi level lies about 0.2 eV below a gap of about 0.8 eV, with 1 hole between them for every 13 atoms. The density of states at the Fermi level, averaged over about 0.1 eV, is 0.59 per eV per atom. Its spin polarisation is 80%, in favour of the minority spin. It is a half-metal: the majority spin has a gap of 1.11 eV, with the Fermi level 0.09 eV above the gap's lower edge. But the average reaches an edge of that gap, so the polarisation isn't a half-metal's 100% in the other spin, and the crystal may only be near one."]}, "run_times": {"this_calculation": ["revPBE single point, 24 runs: from 5 s (13 atoms, 5×5×5 k-mesh, light settings) to 22 s (13 atoms, 5×5×5 k-mesh, spin-polarised, light settings) on 4 vCPUs (AMD EPYC), summing to 4.6 min.", "revPBE single point, 2 runs (26 atoms, 64 k-points, spin-polarised, light settings): 8 to 13 s each on 16 vCPUs (Intel Xeon).", "revPBE relaxation, 4 runs (13 atoms, spin-polarised): from 9 s (6×6×6 k-mesh, 6 steps) to 43 s (192 k-points, 6 steps) on 16 vCPUs (AMD EPYC), summing to 99 s.", "revPBE single point with band energies (13 atoms, 7×7×7 k-mesh, bands at 106 k-points, spin-polarised): 19 s on 16 vCPUs (Intel Xeon).", "revPBE single point with band energies (13 atoms, 7×7×7 k-mesh, bands at 7 k-points, spin-polarised): 19 s on 4 vCPUs (AMD EPYC).", "Together these used 57 vCPU-minutes."]}}